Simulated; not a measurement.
{"material": "amorphous SiO₂/largely crystalline HfO₂ with an oxide layer of 75% Zr and 25% Ta", "family": "dipole layers between amorphous silica and largely crystalline hafnia", "design": {"dopant": "Zr", "codopant": "Ta", "share": 25}, "added_cations_1e14_per_cm2": {"Ta": 1.81, "Zr": 5.44}, "method": "Learned potentials made this structure. NEP89 quenched the two films, and PET-MAD relaxed them, and then, with every mass set to 25 u, melted the middle of the stack at 5000 K, held it at 3200 K for 4.5 ps, cooled it to 1400 K in 9 ps and then to 100 K, and relaxed it. r²SCAN at 500 eV (PAW, Γ point, dipole correction) then relaxed it for up to 12 steps, towards 0.12 eV/Å. Atoms tagged 0 stayed where the potentials put them, and those tagged 2 moved as one body. The undoped stacks' and crystalline oxides' values were calculated beforehand in the DFT code, with the same PAW files. A threshold shift is the vacuum step of a blank, which is the same stack with a layer of HfO₂, less this stack's.", "check_against_measurements": "This method missed its check: for six elements, differences between mean shifts were 0.32 V off, where 0.25 was allowed and predicting no change gives 0.44. That supports a large change's direction, and not its size. The other quantities are unchecked. No measured shift was compared for Zr.", "limits": "There is no silicon channel, gate metal or fixed charge, and the layer was put at the interface by hand. The potentials have no explicit long-range electrostatics. PET-MAD's energies favour large dipoles more than r²SCAN's do, so it probably exaggerates differences between layers. The slab's free faces can set its gap. The melt's height is fixed by an assumed volume for each oxide, which the added thickness mostly repeats.", "note": "This is one small glass. Its step scatters from glass to glass by 0.6 to 1.2 V, depending on the layer, so only the mean of many is a prediction. A state's shares are as the DFT code divides it among the atoms, and another division would give other shares.", "zero_of_the_shifts": "The blank only adds HfO₂ to HfO₂, which should shift nothing, yet its vacuum step lies 0.26 ± 0.05 V from that of the stack with no layer, for an unknown cause. So the zero of these shifts is unsure by about that much, and those from the blank were mostly more negative than the measured ones. This layer's mean shift is negative from the blank and positive from the stack with no layer, so the calculation doesn't show which way it moves a threshold.", "threshold_shift_of_all_cells_V": {"mean": -0.126, "standard_error": 0.059, "cells": 127, "mean_from_the_stack_with_no_layer": 0.139}, "r2SCAN": {"vacuum_step_hafnia_less_silica_eV": -1.757, "slab_gap_eV": 4.265, "highest_filled_state_shares": {"O": 0.95, "Si": 0.05, "Hf": 0.0, "Zr": 0.0, "Ta": 0.0}, "lowest_empty_state_shares": {"O": 0.36, "Si": 0.01, "Hf": 0.11, "Zr": 0.18, "Ta": 0.35}, "threshold_shift_V": 0.207, "largest_force_left_eV_per_angstrom": 0.295, "dopants": {"Ta": {"effective_coordination_number": 5.8, "oxygen_bond_angstrom": 1.996, "share_of_its_oxygens_on_Si": 0.08, "share_of_its_oxygens_on_Hf": 0.67}, "Zr": {"effective_coordination_number": 4.77, "oxygen_bond_angstrom": 2.049, "share_of_its_oxygens_on_Si": 0.3, "share_of_its_oxygens_on_Hf": 0.48}}, "Si_O_Si_bridges": 44, "oxygens_on_one_Si": 8, "O_O_bonds": 0}, "structure_from_the_learned_potentials": {"cell_angstrom": [10.5, 10.5, 30.0], "elements": "O O Si O O O O O O O Si O O O Si Si O O Si Si O O Si Si O O Si O Si Si O Si Si Si Si Si O Si Si O Si O Si O O O O O Si O O O O O O Si O O O O O O O Si O O Si O O O O O Hf O O Hf O O O O O Hf Hf Hf O Hf O O O O Hf O O O Hf O O Hf Hf O O O O O O O Hf O O O Hf Hf Hf O O O O O O O O Hf O O O Hf Hf Hf O Hf O Hf O O Hf O O O O Hf Hf Hf O O O Zr O Ta Zr O O O O O Zr O Ta O O O Zr Zr O Zr O O O O O", "tags": "0101110100101101000010010111110001110000000001010000111101111101111110002112122122111122222122111122112112122111211221212211211212222112112212211111111111111111111111111", "positions_angstrom": [[8.918, 8.432, 8.65], [3.249, 0.384, 12.443], [9.775, 1.052, 7.416], [7.847, 9.942, 10.428], [10.33, 8.888, 11.0], [5.578, 0.338, 11.287], [4.837, 8.443, 8.248], [0.645, 6.506, 12.112], [6.283, 1.078, 8.864], [0.777, 1.049, 6.829], [5.642, 7.814, 13.035], [5.702, 6.305, 5.819], [0.736, 0.698, 11.603], [4.636, 6.507, 10.159], [7.134, 6.383, 6.692], [1.784, 0.947, 12.826], [3.78, 4.45, 5.564], [2.109, 9.531, 5.704], [1.842, 8.138, 6.545], [5.511, 2.351, 8.218], [8.875, 6.682, 16.973], [2.535, 3.349, 7.518], [4.111, 5.93, 6.215], [8.497, 3.387, 10.694], [6.579, 3.515, 7.995], [1.519, 0.369, 14.344], [0.309, 1.609, 10.321], [5.191, 4.359, 11.503], [9.974, 7.619, 12.027], [8.881, 8.707, 10.216], [4.159, 5.885, 7.839], [8.142, 3.76, 7.717], [2.794, 3.078, 9.087], [1.537, 3.276, 14.428], [3.929, 5.228, 10.917], [1.858, 6.082, 13.102], [8.94, 2.442, 7.116], [2.239, 0.499, 6.402], [9.228, 8.556, 7.059], [8.087, 7.658, 6.29], [5.133, 6.892, 8.682], [8.111, 5.044, 6.692], [3.501, 2.99, 6.253], [4.367, 2.756, 9.287], [4.866, 2.257, 6.744], [10.001, 2.854, 10.98], [2.849, 6.98, 5.896], [7.87, 4.44, 11.746], [3.508, 9.333, 8.577], [3.264, 0.193, 7.683], [6.653, 6.576, 8.234], [2.259, 8.384, 8.114], [8.615, 7.328, 11.104], [3.159, 5.812, 12.209], [2.762, 2.762, 15.453], [4.221, 9.998, 11.522], [0.204, 7.961, 6.602], [2.81, 4.442, 10.03], [7.548, 2.074, 10.808], [6.328, 6.58, 12.248], [4.458, 8.561, 12.212], [0.193, 2.869, 15.192], [8.663, 4.085, 9.228], [6.836, 0.706, 10.353], [3.468, 9.741, 10.113], [1.468, 4.847, 14.06], [6.457, 4.974, 12.346], [1.714, 2.061, 9.653], [2.212, 7.28, 14.17], [9.102, 10.183, 6.807], [2.8, 1.732, 5.471], [9.939, 0.973, 9.036], [10.307, 8.088, 24.102], [5.079, 10.494, 20.841], [8.543, 5.226, 20.833], [6.807, 2.84, 24.105], [1.653, 5.241, 20.815], [1.56, 4.134, 24.476], [3.307, 1.365, 22.715], [5.099, 7.944, 20.677], [10.305, 9.34, 22.519], [3.307, 2.839, 24.103], [5.024, 1.182, 19.084], [10.32, 9.079, 20.415], [3.355, 5.097, 18.731], [8.498, 6.444, 18.946], [8.557, 1.695, 24.529], [3.307, 6.616, 22.717], [6.808, 6.615, 22.716], [8.556, 9.384, 24.477], [8.557, 5.503, 23.004], [10.33, 5.357, 18.976], [10.308, 6.618, 22.713], [1.556, 1.693, 24.527], [1.516, 1.198, 19.18], [1.954, 8.841, 16.4], [4.985, 7.078, 17.003], [10.328, 3.938, 20.411], [3.307, 8.089, 24.104], [5.057, 1.693, 24.528], [1.526, 10.457, 20.889], [3.682, 5.4, 15.667], [10.306, 1.366, 22.716], [6.503, 10.243, 18.723], [10.245, 0.043, 19.061], [5.058, 6.943, 24.529], [5.083, 6.538, 19.184], [6.806, 9.339, 22.52], [10.306, 4.09, 22.522], [6.817, 5.217, 18.895], [6.804, 9.095, 20.384], [0.024, 7.759, 16.643], [6.808, 8.088, 24.104], [1.513, 7.923, 20.648], [6.708, 7.766, 18.716], [5.053, 4.134, 24.477], [8.554, 4.135, 24.479], [5.444, 3.898, 16.758], [6.807, 1.366, 22.717], [3.274, 2.51, 18.628], [8.559, 6.943, 24.529], [5.057, 0.253, 23.004], [8.411, 0.04, 20.743], [1.604, 2.712, 20.593], [3.307, 4.089, 22.519], [3.316, 3.826, 20.413], [6.822, 3.814, 20.398], [1.556, 0.254, 23.001], [5.02, 5.237, 20.826], [5.057, 5.504, 23.004], [5.056, 9.383, 24.477], [8.556, 0.254, 23.004], [6.807, 4.088, 22.521], [3.343, 7.664, 18.94], [3.287, 9.061, 20.459], [1.555, 9.384, 24.475], [10.294, 2.516, 18.887], [1.716, 6.501, 16.95], [3.307, 9.338, 22.519], [10.307, 2.839, 24.105], [1.623, 6.506, 19.124], [1.556, 5.504, 23.004], [1.556, 6.943, 24.529], [5.001, 2.715, 20.538], [1.847, 2.558, 13.008], [5.753, 9.154, 17.067], [9.633, 8.016, 13.549], [8.696, 1.387, 19.139], [10.04, 1.084, 15.832], [4.188, 9.115, 15.617], [5.02, 7.101, 14.387], [4.679, 0.635, 17.028], [0.071, 7.918, 18.614], [1.374, 0.936, 17.112], [2.836, 0.192, 15.997], [7.212, 9.036, 15.961], [3.198, 7.418, 15.783], [8.619, 2.74, 20.633], [8.654, 1.296, 17.26], [8.598, 7.954, 20.388], [5.711, 5.51, 15.568], [3.555, 3.802, 16.984], [6.88, 2.231, 19.012], [8.37, 9.387, 14.348], [9.863, 9.457, 15.93], [6.755, 8.929, 13.291], [8.89, 0.744, 14.242], [6.378, 4.632, 13.944], [3.226, 10.46, 19.034]]}, "structure_after_r2SCAN": {"cell_angstrom": [10.5, 10.5, 30.0], "elements": "O O Si O O O O O O O Si O O O Si Si O O Si Si O O Si Si O O Si O Si Si O Si Si Si Si Si O Si Si O Si O Si O O O O O Si O O O O O O Si O O O O O O O Si O O Si O O O O O Hf O O Hf O O O O O Hf Hf Hf O Hf O O O O Hf O O O Hf O O Hf Hf O O O O O O O Hf O O O Hf Hf Hf O O O O O O O O Hf O O O Hf Hf Hf O Hf O Hf O O Hf O O O O Hf Hf Hf O O O Zr O Ta Zr O O O O O Zr O Ta O O O Zr Zr O Zr O O O O O", "tags": "0101110100101101000010010111110001110000000001010000111101111101111110002112122122111122222122111122112112122111211221212211211212222112112212211111111111111111111111111", "positions_angstrom": [[8.918, 8.432, 8.65], [3.199, 0.412, 12.459], [9.775, 1.052, 7.416], [7.608, 9.834, 10.267], [9.955, 9.124, 11.264], [5.503, 0.48, 11.306], [4.837, 8.443, 8.248], [0.629, 6.749, 12.0], [6.283, 1.078, 8.864], [0.777, 1.049, 6.829], [5.849, 7.902, 12.821], [5.702, 6.305, 5.819], [0.746, 0.715, 11.523], [4.631, 6.504, 10.143], [7.134, 6.383, 6.692], [1.759, 1.091, 12.721], [3.78, 4.45, 5.564], [2.109, 9.531, 5.704], [1.842, 8.138, 6.545], [5.511, 2.351, 8.218], [8.354, 7.146, 16.495], [2.535, 3.349, 7.518], [4.111, 5.93, 6.215], [8.484, 3.368, 10.692], [6.579, 3.515, 7.995], [1.31, 0.658, 14.224], [0.297, 1.646, 10.28], [5.115, 4.343, 11.55], [9.837, 7.697, 12.112], [8.727, 8.681, 10.224], [4.159, 5.885, 7.839], [8.142, 3.76, 7.717], [2.794, 3.078, 9.087], [1.379, 3.504, 14.097], [3.909, 5.244, 10.899], [1.86, 6.337, 12.963], [8.94, 2.442, 7.116], [2.239, 0.499, 6.402], [9.228, 8.556, 7.059], [8.087, 7.658, 6.29], [5.133, 6.892, 8.682], [8.111, 5.044, 6.692], [3.501, 2.99, 6.253], [4.367, 2.756, 9.287], [4.866, 2.257, 6.744], [10.01, 2.89, 10.966], [2.849, 6.98, 5.896], [7.801, 4.367, 11.768], [3.508, 9.333, 8.577], [3.264, 0.193, 7.683], [6.653, 6.576, 8.234], [2.259, 8.384, 8.114], [8.631, 7.235, 11.06], [3.154, 5.956, 12.132], [2.477, 3.051, 15.254], [4.194, 10.061, 11.525], [0.204, 7.961, 6.602], [2.795, 4.446, 10.024], [7.614, 2.0, 10.794], [6.316, 6.558, 12.07], [4.538, 8.638, 12.201], [-0.082, 3.199, 14.665], [8.663, 4.085, 9.228], [6.777, 0.705, 10.347], [3.459, 9.754, 10.114], [1.405, 5.103, 13.889], [6.405, 4.972, 12.348], [1.706, 2.069, 9.62], [2.179, 7.616, 13.933], [9.102, 10.183, 6.807], [2.8, 1.732, 5.471], [9.939, 0.973, 9.036], [9.87, 8.696, 23.656], [4.593, 11.118, 20.317], [8.103, 5.823, 20.381], [6.369, 3.448, 23.659], [1.197, 5.834, 20.399], [1.122, 4.741, 24.031], [2.869, 1.973, 22.269], [4.68, 8.583, 20.234], [9.868, 9.947, 22.073], [2.869, 3.447, 23.657], [4.671, 1.815, 18.612], [9.887, 9.628, 19.963], [2.933, 5.658, 18.381], [8.15, 7.047, 18.521], [8.12, 2.302, 24.083], [2.869, 7.224, 22.271], [6.37, 7.223, 22.271], [8.118, 9.991, 24.031], [8.12, 6.11, 22.558], [9.902, 5.841, 18.526], [9.87, 7.225, 22.267], [1.118, 2.3, 24.081], [1.048, 1.789, 18.775], [1.522, 9.181, 16.186], [4.635, 7.548, 16.744], [9.877, 4.478, 19.987], [2.87, 8.697, 23.658], [4.619, 2.301, 24.082], [1.132, 11.048, 20.438], [3.597, 5.903, 15.314], [9.869, 1.974, 22.27], [6.268, 10.89, 18.311], [9.77, 0.576, 18.634], [4.62, 7.551, 24.083], [4.685, 7.134, 18.812], [6.368, 9.946, 22.074], [9.868, 4.698, 22.076], [6.41, 5.82, 18.399], [6.42, 9.701, 19.955], [-0.398, 8.076, 16.044], [6.371, 8.696, 23.658], [1.082, 8.521, 20.183], [6.353, 8.388, 18.306], [4.615, 4.741, 24.032], [8.116, 4.743, 24.033], [4.975, 4.242, 16.648], [6.37, 1.974, 22.271], [2.821, 3.022, 18.259], [8.122, 7.55, 24.083], [4.619, 0.86, 22.558], [7.98, 0.638, 20.355], [1.151, 3.304, 20.199], [2.869, 4.697, 22.073], [2.88, 4.378, 19.998], [6.394, 4.432, 19.943], [1.118, 0.861, 22.556], [4.631, 5.828, 20.413], [4.619, 6.111, 22.559], [4.619, 9.991, 24.031], [8.118, 0.862, 22.558], [6.369, 4.696, 22.075], [2.909, 8.198, 18.514], [2.849, 9.665, 19.967], [1.117, 9.991, 24.029], [9.847, 3.05, 18.49], [1.323, 6.798, 16.568], [2.87, 9.945, 22.074], [9.87, 3.447, 23.659], [1.167, 7.046, 18.72], [1.118, 6.111, 22.559], [1.118, 7.55, 24.083], [4.596, 3.325, 20.099], [1.859, 2.727, 12.756], [5.506, 9.695, 16.63], [9.57, 8.001, 13.723], [8.219, 1.932, 18.694], [9.682, 1.543, 15.471], [3.808, 9.49, 15.369], [5.599, 7.479, 14.366], [4.399, 1.059, 16.671], [-0.456, 8.334, 18.147], [0.872, 1.467, 16.761], [2.472, 0.562, 15.968], [6.807, 9.955, 15.359], [2.873, 7.814, 15.676], [8.156, 3.313, 20.197], [8.24, 1.896, 16.816], [8.176, 8.537, 20.015], [5.686, 5.849, 15.528], [3.1, 4.404, 16.599], [6.452, 2.87, 18.558], [8.262, 9.746, 13.983], [9.493, 9.884, 15.691], [7.03, 8.975, 12.688], [8.764, 1.067, 13.761], [6.295, 4.801, 13.975], [2.696, 10.942, 18.404]]}, "run_times": ["melt and quench of 2 cells with the learned potential PET-MAD, 64 runs (169 atoms): 3,575 to 5,745 s each on 4 vCPUs (AMD EPYC).", "r²SCAN relaxation, 128 runs (169 atoms): 101 to 1,097 s each on 16 vCPUs (AMD EPYC, Intel Xeon).", "HSE06 single point, 4 runs (169 atoms): 649 to 826 s each on 16 vCPUs (AMD EPYC, Intel Xeon)."]}